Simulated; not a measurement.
{"formula": "Zr6Co2Al", "space_group": "Immm", "property": "a calculation that gave no result", "of": {"calculation": "magnetocrystalline anisotropy", "settings": {"functional": "r2SCAN", "self-consistent": false}}, "method": {"name": "magnetocrystalline anisotropy, for the crystal as relaxed in r²SCAN", "program": "dft"}, "notes": ["The remaining notes are on the crystal's structure and ground state.", "r²SCAN puts the magnetic metals Cr, Fe and Co too low in energy beside many of their compounds, so one that has been made can seem unstable, most of all where that element is among its competing phases."], "caution": "The crystal's structure or ground state is in some doubt; see the notes after the results.", "structure": {"cell": {"a": 8.547, "b": 8.606, "c": 9.635}, "sites": [["Zr", "8l", 0, 0.2983, 0.2334], ["Zr", "8m", 0.1961, 0, 0.1718], ["Zr", "8n", 0.2991, 0.3179, 0], ["Co", "4g", 0, 0.1568, 0], ["Co", "4i", 0, 0, 0.3686], ["Al", "2b", 0, 0.5, 0.5], ["Al", "2d", 0.5, 0, 0.5]], "relaxed_in": "r²SCAN", "starting_structure": "a calculated one from the Alexandria database"}, "ground_state": {"method": "r²SCAN", "program": "dft", "energy_above_hull_meV_per_atom": 95, "magnetic_order": "antiferromagnetic", "kind_of_order_is_decided_in_this_method": false}, "notes_on_the_results": {"notes": ["The anisotropy is not settled, since the spins' response to spin–orbit coupling comes out unstable. An unstable response may be the method's fault, or the calculated collinear order may be no minimum.", "The remaining notes are on the crystal's structure and ground state.", "The magnetic order is undecided, since the lowest states are too close to rank with confidence. DFT often gives a metal weak moments that the real one lacks, so this one's may not be real."]}, "run_times": {"this_calculation": ["r²SCAN single point with force-theorem magnetic anisotropy, stopped by an error, 3 runs (18 atoms, 108 k-points, spin-polarised): 3.5 to 14 min each on 16 vCPUs (Intel Xeon), summing to 24 min."]}}